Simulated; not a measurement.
{"formula": "AuBe", "space_group": "P2_13", "property": "relaxed structure and formation energy", "method": {"name": "r²SCAN", "program": "our DFT code", "known_error": "On alloys and other crystals with few anions or none in our tests, it missed measured formation enthalpies by 0.05 eV per atom and volumes by 1.5% on average. Its competing phases and elements may have used one too. Put on one zero, their energies agreed within 0.13 meV per atom in nine of ten, but about one magnetic run in fifty ended in another state."}, "notes": ["A learned potential took the relaxation's first steps, and DFT finished it. No distortion of lower symmetry was looked for, except any that an order of spins or orbitals brings, so the crystal may be unstable against one.", "The values with spin–orbit coupling rest on a further run, with no atom moved. All the others leave it out. In our tests on six compounds, our DFT code and VASP differed by 0.01 eV per atom on average in the coupling's effect on the formation energy.", "The hull is built from a list of measured and predicted phases of these elements, in the same method. Most of those were relaxed by a learned potential and then loosely by DFT, which in a few left the potential's cell as it was.", "In our tests the cohesive energies of 22 transition metals missed by 0.4 eV per atom on average, and a compound carries its elements' errors in proportion.", "The states at the Fermi level are averaged over about 0.1 eV.", "The formation energy is relative to fcc Au and hcp Be."], "caution": "Some of these results are doubtful; see the notes after them.", "values": {"formation_energy_eV_per_atom": -0.131, "energy_above_hull_meV_per_atom": 0, "cohesive_energy_eV_per_atom": 3.74, "band_gap_eV": 0.0, "states_at_fermi_level_per_eV_per_atom": 0.27, "unenhanced_sommerfeld_coefficient_mJ_per_K2_per_mol_of_atoms": 0.63, "density_g_per_cm3": 13.29, "volume_Å3_per_atom": 12.87, "magnetic_order": "none", "formation_energy_with_spin_orbit_eV_per_atom": -0.167, "band_gap_with_spin_orbit_eV": 0.0, "states_at_fermi_level_with_spin_orbit_per_eV_per_atom": 0.25, "dimensions_of_bonding": 3, "is_polar": false, "nearest_neighbours_Å": {"Au–Be": 2.5}, "neighbours": {"Au": "7 Be (1 at 2.50 and 6 at 2.51 Å) and 6 Au at 2.90 Å", "Be": "7 Au (1 at 2.50 and 6 at 2.51 Å)"}, "shortest_distances_of_other_pairs_Å": {"Be–Be": 2.9}, "lowest_mixture_of_other_formulas": [{"formula": "Au2Be", "space_group": "I4/mmm", "share_of_atoms": 0.6, "formation_energy_eV_per_atom": -0.119, "structure_is_from": "the Materials Project"}, {"formula": "AuBe3", "space_group": "R3m", "share_of_atoms": 0.4, "formation_energy_eV_per_atom": -0.125, "structure_is_by_analogy": true}], "energy_above_that_mixture_meV_per_atom": -10}, "measured": ["Measured at an unlisted temperature: a = 4.668 Å (Transactions of the American Institute of Mining, Metallurgical and Petroleum Engineers 171, 396, 1947; COD 1510595). Cells that old were often given in kX units, and so may be 0.2% too short. The relaxed volume is 1.2% larger. In the measured cell, the relaxed fractional coordinates put every atom within 0.04 Å of its measured place.", "The measured electron–phonon coupling is about 0.54, by McMillan's formula, from the critical temperature, on a polycrystal (Singh et al., arXiv:1901.06492, 2019).", "The measured superconducting critical temperature is 3.2 K, by electrical resistivity, on a polycrystal (Singh et al., arXiv:1901.06492, 2019).", "The measured Sommerfeld coefficient is 1.85 mJ/K² per mole of formula units, at a low temperature, from the heat capacity, on a polycrystal (Rebar et al., arXiv:1812.02830, 2018).", "Measured: Sommerfeld coefficient 0.925 mJ/(K² mol of atoms) (at a low temperature, from the heat capacity, on a polycrystal).", "Measured: volume 12.71 Å³/atom (diffraction)."], "structure": {"cell": {"a": 4.687}, "sites": [["Au", "4a", 0.0956, 0.0956, 0.0956], ["Be", "4a", 0.4039, 0.4039, 0.4039]], "relaxed_in": "r²SCAN", "before_relaxation": {"source": "a measured one from the Crystallography Open Database", "space_group": "P2_13", "cell": {"a": 4.668}, "sites": [["Au", "4a", 0.1, 0.1, 0.1], ["Be", "4a", 0.406, 0.406, 0.406]]}}, "notes_on_the_results": {"notes": ["Learned potentials relaxed some other structures of this formula and put them higher, and DFT didn't calculate them, so one may still be lower. The nearest is in space group Pm-3m, and is estimated to lie about 40 meV per atom higher.", "The relaxed crystal is itself among the listed phases, one from the Materials Project, and the Materials Project or the COD lists a sample in its space group.", "No lower state came from starting with parallel spins."]}, "run_times": {"relaxation_and_ground_state": ["Our DFT code, r²SCAN single point, 5 runs (8 atoms): from 6 s (432 k-points, light settings) to 10 s (864 k-points) on 4 vCPUs (AMD EPYC), summing to 42 s.", "Our DFT code, r²SCAN relaxation (8 atoms, 432 k-points, 6 steps): 14 s on 4 vCPUs (AMD EPYC).", "Our DFT code, r²SCAN single point with band energies (8 atoms, 432 k-points, bands at 121 k-points): 15 s on 4 vCPUs (AMD EPYC).", "Our DFT code, r²SCAN single point with density of states (8 atoms, 250 k-points, 2,000-point k-mesh for the density of states): 9 s on 4 vCPUs (AMD EPYC).", "Our DFT code, r²SCAN+SOC single point with density of states (8 atoms, 250 k-points, 2,000-point k-mesh for the density of states): 15 s on 16 vCPUs (AMD EPYC).", "Together these used 9.3 vCPU-minutes."]}}